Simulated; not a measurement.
{"formula": "Ba3CuAg", "space_group": "C2/m", "property": "relaxed structure and formation energy", "method": {"name": "r²SCAN+rVV10", "program": "dft", "known_error": "On layered crystals in our tests, it missed measured formation enthalpies by 0.08 eV per atom and volumes by 1.9% on average. Its competing phases and elements may have used any of our builds. Put on one zero, their energies agreed within 0.13 meV per atom in nine of ten, but about one magnetic run in fifty ended in another state."}, "notes": ["A learned potential took the relaxation's first steps, and DFT finished it. No distortion of lower symmetry was looked for, except any that an order of spins or orbitals brings, so the crystal may be unstable against one.", "The hull is built from a list of measured and predicted phases of these elements, in the same method. Most of those were relaxed by a learned potential and then loosely by DFT, which in a few left the potential's cell as it was.", "In our tests the cohesive energies of 22 transition metals missed by 0.4 eV per atom on average, and a compound carries its elements' errors in proportion.", "The states at the Fermi level are averaged over about 0.1 eV.", "A label such as Ba1 counts that element's sites, in the structure's order.", "The formation energy is relative to bcc Ba, fcc Cu and fcc Ag.", "Our list of phases has no other structure of this formula, so none was compared.", "r²SCAN+rVV10 can give a metal moments that are too large, or that the real one lacks, and can choose the wrong order."], "caution": "Some of these results are doubtful; see the notes after them.", "structure": {"cell": {"a": 19.041, "b": 4.4, "c": 9.966, "beta": 101.28}, "sites": [["Ba", "4i", 0.0602, 0, 0.3411], ["Ba", "4i", 0.2224, 0, 0.7015], ["Ba", "4i", 0.3974, 0, 0.0435], ["Cu", "4i", 0.2322, 0, 0.0332], ["Ag", "4i", 0.4287, 0, 0.3978]], "relaxed_in": "r²SCAN+rVV10", "before_relaxation": {"source": "a calculated one from the Alexandria database", "space_group": "C2/m", "cell": {"a": 19.265, "b": 4.476, "c": 9.981, "beta": 99.14}, "sites": [["Ba", "4i", 0.0576, 0, 0.3355], ["Ba", "4i", 0.223, 0, 0.7], ["Ba", "4i", 0.3955, 0, 0.0448], ["Cu", "4i", 0.2302, 0, 0.0365], ["Ag", "4i", 0.4261, 0, 0.4003]]}}, "values": {"formation_energy_eV_per_atom": -0.073, "energy_above_hull_meV_per_atom": 30, "cohesive_energy_eV_per_atom": 2.87, "band_gap_eV": 0.0, "states_at_fermi_level_per_eV_per_atom": 0.81, "unenhanced_sommerfeld_coefficient_mJ_per_K2_per_mol_of_atoms": 1.9, "density_g_per_cm3": 4.73, "volume_Å3_per_atom": 40.94, "magnetic_order": "ferromagnetic", "kind_of_order_is_decided_in_this_method": false, "net_moment_μB_per_formula_unit": 0.27, "dimensions_of_bonding": 2, "is_polar": false, "nearest_neighbours_Å": {"Cu–Cu": 2.43, "Ag–Ag": 3.06, "Ba–Cu": 3.13, "Ba–Ag": 3.38}, "neighbours": {"Ba1": "4 Ag (2 at 3.38 and 2 at 3.46 Å) and 2 Ba at 4.25 and 4.26 Å", "Ba2": "3 Cu (1 at 3.27 and 2 at 3.42 Å), 2 Ag at 3.60 Å and 6 Ba at 4.25 to 4.40 Å", "Ba3": "3 Cu (1 at 3.13 and 2 at 3.28 Å) and 1 Ag at 3.46 Å", "Cu": "2 Cu at 2.43 Å (130° apart) and 6 Ba at 3.13 to 3.42 Å", "Ag": "1 Ag at 3.06 Å and 7 Ba (2 at 3.38, 3 at 3.46 and 2 at 3.60 Å)"}, "lowest_mixture_of_other_formulas": [{"formula": "BaAg", "space_group": "Pnma", "share_of_atoms": 0.4, "formation_energy_eV_per_atom": -0.242, "structure_is_from": "the Materials Project"}, {"formula": "BaCu", "space_group": "P6_3/mmc", "share_of_atoms": 0.4, "formation_energy_eV_per_atom": -0.016, "structure_is_from": "the Materials Project"}, {"formula": "Ba", "share_of_atoms": 0.2}], "energy_above_that_mixture_meV_per_atom": 30}, "notes_on_the_results": {"notes": ["The strongest bonds, judged by their lengths, form layers, and the shortest contact between those is Ba–Ba at 4.17 Å.", "The relaxed crystal is itself among the listed phases, one from Alexandria.", "The magnetic order is undecided, since no order with opposed spins was tried.", "The Ba–Ba contact of 4.17 Å isn't counted as a bond, but is at most 5% longer than the bonds in Ba metal, so the crystal's bonding may well be three-dimensional after all."]}, "run_times": {"relaxation_and_ground_state": ["The learned potential PET-MAD, first guess at the structure, which DFT may not use (10 atoms): 10 s on 4 vCPUs (AMD EPYC).", "r²SCAN+rVV10 single point (10 atoms, 25 k-points, spin-polarised): 30 s on 4 vCPUs (AMD EPYC).", "r²SCAN+rVV10 single point, 3 runs (10 atoms, 96 k-points, light settings): from 6 s to 35 s (spin-polarised) on 16 vCPUs (AMD EPYC), summing to 60 s.", "r²SCAN+rVV10 relaxation, 4 runs (10 atoms): from 17 s (108 k-points, 5 steps) to 66 s (108 k-points, spin-polarised, 6 steps) on 16 vCPUs (AMD EPYC), summing to 2.6 min.", "r²SCAN+rVV10 single point with band energies (10 atoms, 240 k-points, bands at 177 k-points, spin-polarised): 71 s on 16 vCPUs (AMD EPYC).", "Together these used 79 vCPU-minutes."]}}